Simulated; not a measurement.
{"formula": "Tl2SnAs2O6", "space_group": "P-3m1", "property": "relaxed structure and formation energy", "method": {"name": "r²SCAN+rVV10", "program": "our DFT code", "known_error": "On layered crystals in our tests, it missed measured formation enthalpies by 0.08 eV per atom and volumes by 1.9% on average. Its competing phases and elements may have used any of our builds. Put on one zero, their energies agreed within 0.13 meV per atom in nine of ten, but about one magnetic run in fifty ended in another state."}, "notes": ["The values with spin–orbit coupling rest on a further run, with no atom moved. All the others leave it out. In our tests on six compounds, our DFT code and VASP differed by 0.01 eV per atom on average in the coupling's effect on the formation energy.", "The hull is built from a list of measured and predicted phases of these elements, in the same method. Most of those were relaxed by a learned potential and then loosely by DFT, which in a few left the potential's cell as it was.", "Without spin–orbit coupling, which lowers free atoms of Tl, Pb, Bi and Po, the cohesive energy is too high.", "Our list of phases has no other structure of this formula, so none was compared.", "The gap in r²SCAN+rVV10 is typically 20 to 30% too narrow, by our tests.", "With spin–orbit coupling a gap in r²SCAN+rVV10 is usually too narrow, so it needn't be nearer the real one than the gap without."], "values": {"formation_energy_eV_per_atom": -1.369, "energy_above_hull_meV_per_atom": 17, "cohesive_energy_eV_per_atom": 4.22, "band_gap_eV": 2.73, "gap_is_direct": false, "least_direct_gap_eV": 2.75, "density_g_per_cm3": 7.04, "volume_Å3_per_atom": 16.59, "magnetic_order": "none", "formation_energy_with_spin_orbit_eV_per_atom": -1.335, "band_gap_with_spin_orbit_eV": 2.62, "least_direct_gap_with_spin_orbit_eV": 2.62, "dimensions_of_bonding": 2, "is_polar": false, "nearest_neighbours_Å": {"As–O": 1.77, "Sn–O": 2.08, "Tl–As": 3.04}, "neighbours": {"Tl": "1 As at 3.04 Å and 3 Tl at 3.60 Å [4 more As at 3.76 to 3.86 Å]", "Sn": "6 O at 2.08 Å [SnO₆ octahedron, angles 86 to 94°]", "As": "3 O at 1.77 Å and 1 Tl at 3.04 Å", "O": "1 As at 1.77 Å and 1 Sn at 2.08 Å (As–O–Sn 115°)"}, "shortest_distances_of_other_pairs_Å": {"Tl–O": 3.08}, "lowest_mixture_of_other_formulas": [{"formula": "TlAsO2", "space_group": "Cc", "share_of_atoms": 0.727, "formation_energy_eV_per_atom": -1.172, "structure_is_from": "our own calculations"}, {"formula": "SnO2", "space_group": "P4_2/mnm", "share_of_atoms": 0.273, "formation_energy_eV_per_atom": -1.953, "structure_is_from": "the Materials Project"}], "energy_above_that_mixture_meV_per_atom": 17}, "structure": {"cell": {"a": 5.566, "c": 6.802}, "sites": [["Tl", "2d", "1/3", "2/3", 0.3806], ["Sn", "1a", 0, 0, 0], ["As", "2d", "1/3", "2/3", 0.9332], ["O", "6i", 0.171, 0.829, 0.8125]], "relaxed_in": "r²SCAN+rVV10", "before_relaxation": {"source": "a calculated one, made by putting other elements into a structure from the Materials Project or the Crystallography Open Database and relaxing it with the learned potential PET-OMat", "space_group": "P-3m1", "cell": {"a": 5.664, "c": 7.258}, "sites": [["Tl", "2d", "1/3", "2/3", 0.3565], ["Sn", "1a", 0, 0, 0], ["As", "2d", "1/3", "2/3", 0.9366], ["O", "6i", 0.1709, 0.8291, 0.8212]]}}, "notes_on_the_results": {"notes": ["DFT reaches this structure both by itself and after a learned potential has taken the relaxation's first steps. No distortion of lower symmetry was looked for, except any that an order of spins or orbitals brings, so the crystal may be unstable against one.", "Through its 6 O, Sn shares corners with 6 As. Through its 3 O, As shares corners with 3 Sn. That count leaves out Tl.", "The strongest bonds, judged by their lengths, form layers, and the shortest contact between those is Tl–O at 3.33 Å.", "The formation energy is relative to hcp Tl, grey Sn, grey As and O₂ molecules.", "No moments survive from a start with parallel spins.", "The band gap is indirect, from a point near k = (0.36, 0.28, 0) to M. The least direct gap lies at M. Here k is in the reciprocal axes of the conventional cell."]}, "run_times": {"relaxation_and_ground_state": ["Our DFT code, r²SCAN+rVV10 single point, 3 runs (11 atoms): from 4 s (36 k-points) to 13 s (4×4×4 k-mesh, spin-polarised) on 4 vCPUs, summing to 26 s.", "Our DFT code, r²SCAN+rVV10 relaxation, 4 runs (11 atoms): from 4 s (36 k-points, 2 steps) to 18 s (288 k-points, 2 steps) on 4 vCPUs (Intel Xeon), summing to 45 s.", "Our DFT code, r²SCAN+rVV10 single point with band energies, 4 runs (11 atoms, 4×4×4 k-mesh): from 4 s (bands at 19 k-points) to 18 s (bands at 39 k-points) on 4 vCPUs, summing to 46 s.", "Our DFT code, r²SCAN+rVV10+SOC single point with band energies, 2 runs (11 atoms, 36 k-points): 16 s (bands at 10 k-points) and 19 s (with a search for the band edges over many further k-points) on 4 vCPUs.", "Together these used 10 vCPU-minutes."]}}